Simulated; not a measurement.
{"formula": "(NH4)3Ta2(NH)3Cl7", "space_group": "Cmcm", "property": "spin–orbit splittings at the band edges", "method": {"name": "r²SCAN with spin–orbit coupling", "program": "dft", "known_error": "In our tests on 11 semiconductors with no atom heavier than tellurium, r²SCAN's split-off energies were typically 5% under the measured ones (in Carrier and Wei, arXiv:cond-mat/0403409), while its gaps are usually too narrow, and its spin splittings have had only one test against measurement (Sakano et al., arXiv:1205.3005)."}, "notes": ["The bands, and so the gap, were made self-consistent with spin–orbit coupling, with no atom moved.", "The crystal has an inversion, which with time reversal keeps every level twofold, so no band's spins are split.", "Coordinates of k are in the reciprocal axes of the conventional cell.", "The remaining notes are on the crystal's structure and ground state.", "The gap in r²SCAN+rVV10 is typically 20 to 30% too narrow, by our tests."], "caution": "The crystal's structure or ground state is in some doubt; see the notes after the results.", "structure": {"cell": {"a": 10.813, "b": 19.012, "c": 7.758}, "sites": [["Ta", "4a", 0, 0, 0], ["Ta", "4c", 0, 0.1746, 0.25], ["N", "4c", 0, 0.5989, 0.25], ["N", "4c", 0, 0.9681, 0.25], ["N", "8f", 0, 0.1054, 0.0687], ["N", "8g", 0.2613, 0.8597, 0.25], ["H", "4c", 0, 0.9147, 0.25], ["H", "8f", 0, 0.1373, 0.5374], ["H", "8f", 0, 0.4331, 0.6439], ["H", "8g", 0.0775, 0.6299, 0.25], ["H", "8g", 0.2045, 0.9028, 0.25], ["H", "8g", 0.1473, 0.3805, 0.25], ["H", "16h", 0.2486, 0.1704, 0.6426], ["Cl", "4c", 0, 0.4387, 0.25], ["Cl", "8e", 0.224, 0, 0], ["Cl", "8f", 0, 0.2686, 0.0225], ["Cl", "8g", 0.2243, 0.1871, 0.25]], "relaxed_in": "r²SCAN+rVV10", "starting_structure": "a measured one from the Crystallography Open Database"}, "values": {"r²SCAN_gap_without_the_coupling_eV": 2.59, "r²SCAN_gap_with_the_coupling_eV": 2.51, "valence_top_at": "near k = (0.5, 0, 0.33)", "conduction_bottom_at": "Γ", "valence_spin_splitting_meV": 0, "valence_spin_splitting_coefficient_α_eV_Å": 0, "conduction_spin_splitting_meV": 0, "conduction_spin_splitting_coefficient_α_eV_Å": 0}, "ground_state": {"method": "r²SCAN+rVV10", "program": "dft", "energy_above_hull_meV_per_atom": 95, "magnetic_order": "none"}, "notes_on_the_results": {"notes": ["Without the coupling, the conduction edge at Γ has three levels within 187 meV. With it, the second pair of levels there lies 206 meV higher than the first, and the third 256 meV higher. The closest fit to one threefold level has a split-off energy of 153 meV. That doesn't count as a value, since without the coupling another level lies only 106 meV beyond them, and may be among those pairs.", "Without the coupling, the valence edge isn't a threefold level that lies clear of the other bands, so it gets no split-off energy.", "The remaining notes are on the crystal's structure and ground state.", "The crystal's relaxation moved far from the starting structure.", "Its volume ends 6% larger and its cell's a ends 6% longer than in the measured structure from which it began, which is beyond the usual error."]}, "run_times": {"this_property": ["r²SCAN single point, 2 runs (60 atoms): 10 s (16 k-points) and 14 s (48 k-points) on 16 vCPUs.", "r²SCAN single point with band energies, 2 runs (60 atoms, 16 k-points): 16 s (bands at 23 k-points) and 24 s (bands at 34 k-points) on 16 vCPUs (AMD EPYC).", "r²SCAN+SOC single point with band energies (60 atoms, 16 k-points, with a search for the band edges over many further k-points): 37 s on 16 vCPUs (AMD EPYC).", "Together these used 27 vCPU-minutes."]}}